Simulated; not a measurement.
{"formula": "SrNiF6", "space_group": "R-3m", "property": "large polarons", "method": {"name": "r²SCAN+U (U = 2.4 eV on Ni), by Fröhlich's model and Feynman's solution of it, from the band masses, the Born charges and the vibrations at Γ", "program": "dft", "known_error": "In our tests on six simple semiconductors and halides, the electrons' coupling lay within 20% of the value that follows from measurements in five (listed by Devreese, arXiv:cond-mat/0004497) and was half of it in CuCl (whose measured phonon we took from memory), and holes, edges of d or f bands and compounds of Pb, Bi or Po weren't tested."}, "notes": ["Masses are in electron masses, at the polar phonons' energy from each band edge, and α is the Fröhlich coupling. The model leaves out short-range forces, which can trap a carrier whatever its α.", "The remaining notes are on the crystal's structure and ground state.", "In a compound of low-spin Fe, Co or Ni without moments, the gap in r²SCAN+U can be too wide as well as too narrow."], "caution": "Some of these results are doubtful; see the notes after them.", "values": {"electron_frohlich_coupling": null, "electron_polaron_binding_meV": null, "electron_polaron_mass_m_e": null, "hole_frohlich_coupling": null, "hole_polaron_binding_meV": null, "hole_polaron_mass_m_e": null, "mean_longitudinal_polar_phonon_meV": null}, "structure": {"cell": {"a": 7.105, "c": 6.626}, "sites": [["Sr", "3a", 0, 0, 0], ["Ni", "3b", 0, 0, 0.5], ["F", "18h", 0.115, 0.885, 0.6614]], "relaxed_in": "r²SCAN+U (U = 2.4 eV on Ni)", "starting_structure": "a measured one from the Crystallography Open Database"}, "ground_state": {"method": "r²SCAN+U", "program": "dft", "energy_above_hull_meV_per_atom": 0, "magnetic_order": "none"}, "notes_on_the_results": {"notes": ["A vibration at Γ is imaginary, at 47i cm⁻¹, so the crystal would distort. That vibration's kinetic energy is 100% F.", "ε∞ is 2.97. What follows is for the undistorted crystal, and leaves out any vibration that stays imaginary with the long wave's own field. By the others, 1/ε∞ − 1/ε₀, as a mean over directions, is 0.228. The longitudinal polar modes that screen most lie between 17 and 86 meV. One mean stands for them only roughly. Of all this, only ε∞ counts as a value.", "Electrons, at Γ: the conductivity mass is 2.4, and α uses ⟨√m⟩² = 3.3, over 2 bands. Summed over the polar modes, α is 9.18, and with a mean phonon of 31 meV the length √(ħ/2mω) is 6.2 Å. The polaron is bound by 363 meV, and its mass is 210. The bands' mixing, which is left out, would make the polaron heavier. By direction and band, the masses run from about 1.1 to 28 or more, so one mass stands for them only roughly. The polaron's binding and mass are unsure, since so strongly coupled a carrier may well trap itself and hop, which a large polaron's model doesn't describe. None of these numbers for the electrons counts as a value, since the crystal would distort.", "Holes, at Γ: the conductivity mass is 3.0, and α uses ⟨√m⟩² = 3.3. Summed over the polar modes, α is 8.85, and with a mean phonon of 31 meV the length √(ħ/2mω) is 6.0 Å. The polaron is bound by 352 meV, and its mass is 390. With the band's anisotropy, the coupling is taken to add to the polaron's mass as α = 10.26 would in a round band. By direction and band, the masses run from about 2.2 to 9.3 or more, so one mass stands for them only roughly. The polaron's binding and mass are unsure, since so strongly coupled a carrier may well trap itself and hop, which a large polaron's model doesn't describe. None of these numbers for the holes counts as a value, since the crystal would distort."]}, "run_times": {"this_property": ["r²SCAN+U DFPT Γ-point phonons, permittivity and Born charges with their ground state (8 atoms, 160 k-points, 160-point k-mesh for the field's response in a reduced basis): 93 s on 16 vCPUs (AMD EPYC).", "r²SCAN+U single point with band energies, 4 runs (8 atoms, 432 k-points): from 12 s (bands at 11 k-points) to 14 s (bands at 56 k-points) on 4 vCPUs (Intel Xeon), summing to 51 s.", "Together these used 28 vCPU-minutes."]}}